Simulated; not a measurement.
{"fragment": "CH2CCHC", "formula": "C4H3", "face": "IrAl(110)", "about": "Part of a network of reactions for the thermal atomic layer deposition of IrAl on itself. The slab was cut from the crystal at rev-vdW-DF2's lattice (a = 3.006 Å), and is 6.5 Å thick, with its lowest 50% of atoms held and Al and Ir outermost. In rev-vdW-DF2 it had the lowest surface energy, by only 1 to 3%, of 8 endings of 5 low-index faces that aren't polar, each in its smallest cell, at chemical potentials midway between those of the film's equilibria with its two neighbouring solids. In rev-vdW-DF2's tests of this slab with Cl, CO and an adatom, a finer k-mesh than the energies' moved an energy of adsorption by up to 0.04 eV (2.2%), a wider cell (where the site was the same) by 0.02 eV (1.0%), and more held layers by 0.08 eV (4.1%), where the percentages are of those energies' mean size.", "method": "Plane-wave PAW DFT. rev-vdW-DF2 made the structures and vibrations, from starts that learned potentials proposed, and r²SCAN+rVV10, optB88-vdW and RPBE are single points on those structures. optB88-vdW is close kin to rev-vdW-DF2, so their agreement shows little, and RPBE has no dispersion, so it binds large fragments too weakly. A star marks what is adsorbed. Each fragment is alone in its cell on a clean face, where a film that grows is crowded and rough. Energies are electronic, with no zero-point energy unless they say so. The slab is Al32Ir32, with its lowest 32 atoms held, in a cell of 1.02 nm² by 22.5 Å, with a dipole correction. Its k-mesh is 2×2 shifted for structures and 3×3 for energies, which are extrapolated from a Gaussian smearing of 0.2 eV. Each energy had a search for lower electronic states. rev-vdW-DF2's also tested for a magnet, and the other methods have spin only where it found one. Free molecules and solids were relaxed in rev-vdW-DF2 too, in cells and meshes of their own, and each method has one cutoff for them and the slab. Atoms count as bonded within 1.22 times the sum of their covalent radii plus 0.1 Å, and hollows of different stacking aren't told apart. Wavenumbers are with the slab held still, so by the reduced mass the stretch of a bond to one of its atoms is too low, by up to about half where that atom is much the lighter.", "search": "The learned potential PET-MAD relaxed 112 starts, which were made by docking it at random sites. It then tried 64 changes to the lowest. Another learned potential relaxed 144 more starts. DFT relaxed 5 of the proposed structures.", "known_errors": ["Against 9 binding energies of H, O and small molecules on Ru, Rh and Ir, derived from measurements, the mean absolute error was 0.33 eV (29% of the mean size) in rev-vdW-DF2, 0.49 (43%) in r²SCAN+rVV10, 0.33 (29%) in optB88-vdW and 0.29 (25%) in RPBE. In rev-vdW-DF2, all of them were too strong. RPBE's error is mostly that of NH₃ and two alkanes, which it binds too weakly or not at all. In rev-vdW-DF2, 7 differences between them of over 0.2 eV (0.61 on average) were 25% off, and 100% had the right sign. So rev-vdW-DF2 missed our pass mark (0.2 eV and 25%, with differences under 50% off and 85% right in sign). Trends between faces are barely tested. No measured case had a halogen, a precursor or a large ligand, or was on Mo or a compound.", "A random 75 early fragments were searched again, about three times as hard and from another seed. In rev-vdW-DF2 that found a state over 0.1 eV lower (3% of a mean formation energy) in 6 of them, by at most 0.8 eV. The larger ones among them had had about 50 to 65 starts on PET-MAD, where later ones have 112."], "first_starts_that_became_something_else_on_PET-MAD": {"CH2CCCH*": 2, "[CH]1[C]2[CH2][C]12*": 1, "cyclo[C(CH2)CCH]*": 1}, "formation_energy_eV": {"reaction": "4 CH4(g) → CH2CCHC* + 6.5 H2(g)", "rev-vdW-DF2": 5.11, "r²SCAN+rVV10": 5.6, "optB88-vdW": 5.15, "RPBE": 6.49, "range": "1.38 eV, 25% of their mean size (0.49 eV without RPBE)", "signs": "agree"}, "in_rev-vdW-DF2": {"bonded": "C to 1 Al and 2 Ir; C to 1 Al; C to 1 Al and 1 Ir; C to 1 Ir", "bonds_to_the_slab_Å": {"C1–Ir(s)": [2.02, 2.12], "C1–Al(s)": [2.09], "C2–Al(s)": [2.13], "C4–Al(s)": [2.02], "C4–Ir(s)": [2.35], "C5–Ir(s)": [2.25]}, "own_bonds_Å": {"C1–C2": 1.39, "C2–H3": 1.1, "C2–C4": 1.49, "C4–C5": 1.42, "C5–H6": 1.1, "C5–H7": 1.09}, "bader_charge_e": -1.5, "bader_charges_e": {"C1": -0.59, "C2": -0.26, "H3": 0.05, "C4": -0.64, "C5": -0.11, "H6": 0.03, "H7": 0.03}, "work_function_eV": {"clean": 5.22, "with_it": 4.91}, "d_band_centre_of_the_bonded_atoms_when_clean_eV": -1.69, "largest_move_of_a_slab_atom_Å": 0.36, "wavenumbers_cm-1": "196 234 303 359 410 457 493 545 605 764 799 899 942 1105 1168 1259 1331 1439 2959 2994 3085", "poses_and_their_eV_above_it_on_the_structures_mesh": [["C to 1 Al and 2 Ir; C to 1 Al; C to 1 Al and 1 Ir; C to 1 Ir", 0.0], ["C to 1 Al and 2 Ir; C to 1 Ir (×2); C to 1 Al and 1 Ir", 0.1], ["C to 1 Al and 1 Ir (×2); C to 1 Al; C to 1 Ir", 0.29], ["C to 2 Al and 1 Ir; C to 1 Al; C to 1 Al and 1 Ir; C to 1 Ir", 0.33], ["C to 1 Al and 2 Ir; C to 1 Al; C to 1 Al and 1 Ir; C to 1 Ir", 0.45]], "structure_Å": "C1 0.00 0.00 1.09; C2 1.11 -0.49 1.78; H3 1.01 -1.36 2.44; C4 2.47 0.09 1.58; C5 3.59 -0.62 2.09; H6 3.44 -1.52 2.69; H7 4.50 -0.06 2.34; Al(s) 1.11 -1.16 -0.25; Ir(s) -1.57 -0.79 -0.09; Ir(s) -0.04 1.53 -0.23; Al(s) 2.62 1.60 0.25; Ir(s) 3.68 -0.98 -0.13"}, "run_times": ["a search for a fragment's poses with the learned potential PET-MAD (71 atoms): 250 s on 16 vCPUs (AMD EPYC).", "relaxations with a learned potential, and not DFT (71 atoms): 17 s on one shared H100.", "rev-vdW-DF2 relaxation of a slab, 6 runs (64 to 71 atoms): 18 to 66 s each on 16 vCPUs (AMD EPYC, Intel Xeon).", "rev-vdW-DF2 single point on a slab, with a search for lower electronic states, 4 runs (64 to 71 atoms): 18 to 234 s each on 16 vCPUs (AMD EPYC, Intel Xeon).", "r²SCAN+rVV10 single point on a slab, with a search for lower electronic states, 2 runs (64 to 71 atoms): 67 to 95 s each on 16 vCPUs (AMD EPYC).", "optB88-vdW single point on a slab, with a search for lower electronic states, 2 runs (64 to 71 atoms): 24 to 123 s each on 16 vCPUs (AMD EPYC, Intel Xeon).", "RPBE single point on a slab, with a search for lower electronic states, 2 runs (64 to 71 atoms): 18 to 98 s each on 16 vCPUs (AMD EPYC, Intel Xeon).", "rev-vdW-DF2 force constants of an adsorbate by finite differences in the DFT code, 2 runs (71 atoms): 173 to 230 s each on 16 vCPUs (AMD EPYC)."]}